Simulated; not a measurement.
{"material": "amorphous Sb₅₇Ge₈S₃₅", "family": "selector and phase-change alloys", "design": {"base": "Sb", "second": "Ge", "second_percent": 8, "third": "S", "third_percent": 35, "fourth": null, "fourth_percent": 0}, "nominal_atomic_percent": {"Ge": 8.0, "S": 35.0, "Sb": 57.0}, "method": "One cell of this glass, which learned potentials quenched from the melt and DFT then relaxed. One cell's values scatter about the glass's. The melts were cooled under a load, which was chosen to bring six trial glasses near their measured densities. So fast a quench leaves more disorder than a real glass has, and the composition may really crystallise or unmix. VASP then calculated the cells in r²SCAN+rVV10 at one k-point, without spin. A cell counts as relaxed if no force is over 0.15 eV/Å. A learned potential proposes how the ions follow a strain or a field, and directions in which it slides are pinned. That can leave one cell's modulus a fifth too high. The moduli are Voigt's averages, an upper bound. Neighbours are counted within 0.4 Å of the sum of their covalent radii but not across four-membered rings, and their means are over the atoms. The mean bond length averages each kind of bond's median. The formation energy is from the elements' crystals and molecules, whose runs had their own cutoff and k-meshes, with no correction. The electrons' responses are plain r²SCAN's. The spectrum is of independent electrons on a finer mesh, with the empty bands raised by HSE06's shift. Tauc's line is fitted where α is 100,000 to 400,000 per cm. The index is at 1550 nm, from that spectrum alone. The index leaves out the defects' absorption, below the Tauc gap or under 0.25 eV in r²SCAN. A nearly gapless cell's index can be a fifth from the others'.", "check_against_measurements": {"summary": "Against measurements on chalcogenide films and glasses, this method's mean error, and its root-mean-square error in a change, were: density 3% low and 4% (32 cases, and 1 with no value); Young's modulus 14% low and 20% (32 cases); index 7% high and 11% (18 cases); dielectric constant κ 4% high and 24% (8 cases, and 2 with no value); Tauc gap 22% low and 29% (27 cases). Over amorphous materials of all sorts, they were 1% high and 2% for 50 bond lengths, and 1% high and 13% for 53 coordination numbers. Between like materials the Tauc gap did no better than predicting no change. There were too few cases to judge dielectric constant κ. No formation energy or thermal conductivity was compared.", "properties": {"density": {"bar": "met", "least_change_taken_as_resolved": "10%"}, "Young's modulus": {"bar": "missed, with an error in a change of 20%, against a bar of 13% and 44% for predicting no change", "least_change_taken_as_resolved": "22%"}, "refractive index": {"bar": "missed, with an error in a change of 11%, against a bar of 3.5% and 22% for predicting no change", "least_change_taken_as_resolved": "13%"}, "mean bond length": {"bar": "missed, with an error in a change of 2.7% among films, against a bar of 2% and 22% for predicting no change", "least_change_taken_as_resolved": "4%"}, "mean coordination number": {"bar": "missed, with an error in a change of 13% (15% among films), against a bar of 10% and 69% for predicting no change", "least_change_taken_as_resolved": "17%"}}, "failed": {"Tauc gap, between like materials": "an error in a change of 29%, against a bar of 9% and 24% for predicting no change"}}, "atoms_in_the_cell": {"Ge": 8, "S": 36, "Sb": 58}, "density_g_per_cm3": 4.857, "youngs_modulus_gpa": 24.795, "mean_coordination": 2.784, "mean_bond_length_angstrom": 2.651, "formation_energy_ev_per_atom": -0.051, "refractive_index": 4.181, "tauc_gap_ev": 0.685, "bulk_modulus_gpa": 19.736, "shear_modulus_gpa": 9.606, "hse06_gap_between_levels_at_gamma_ev": 0.692, "failures": ["It gave no response to a field. Its Born charges missed their sum rule by over 0.1 e an atom, as a stalled run's can, and it is left out."], "structure_from_the_learned_potential": {"cubic_cell_side_angstrom": 14.345, "positions_angstrom": {"Ge": [[9.472, 0.487, 0.285], [6.397, 11.264, 10.433], [9.021, 7.635, 7.655], [1.373, 1.446, 12.367], [2.243, 12.337, 8.097], [10.645, 9.481, 5.4], [7.356, 0.387, 6.476], [0.264, 12.588, 11.368]], "S": [[8.389, 10.511, 11.245], [4.659, 12.973, 1.549], [8.14, 5.791, 8.411], [8.143, 2.29, 0.22], [11.422, 6.954, 0.289], [9.361, 6.857, 11.836], [1.064, 13.393, 1.236], [9.317, 14.077, 5.553], [4.818, 3.008, 0.048], [12.301, 2.356, 9.5], [8.376, 13.589, 1.782], [7.364, 9.919, 3.336], [4.273, 8.141, 3.977], [7.467, 9.253, 7.563], [11.489, 1.295, 0.679], [2.124, 13.088, 10.271], [12.26, 12.484, 5.074], [6.759, 1.668, 11.462], [9.581, 3.381, 11.447], [4.358, 12.344, 7.627], [1.451, 10.244, 8.225], [1.148, 2.891, 14.051], [11.119, 10.213, 13.364], [6.712, 6.49, 2.117], [12.706, 12.004, 10.422], [9.882, 4.571, 2.371], [0.518, 10.74, 12.66], [9.729, 7.353, 5.586], [1.724, 2.595, 10.522], [10.849, 8.128, 8.885], [1.187, 13.606, 6.653], [2.58, 10.221, 1.996], [3.188, 0.287, 13.073], [9.535, 13.532, 12.824], [5.861, 12.539, 12.289], [13.939, 0.123, 12.393]], "Sb": [[4.759, 8.043, 1.549], [5.679, 8.502, 12.794], [12.965, 5.21, 7.761], [0.184, 1.463, 8.889], [13.658, 7.17, 5.812], [9.764, 1.545, 3.855], [2.44, 5.739, 8.87], [10.143, 11.907, 2.383], [3.657, 6.501, 12.474], [4.536, 7.82, 8.814], [11.157, 1.024, 7.662], [10.229, 11.657, 8.58], [1.492, 13.459, 3.763], [11.254, 3.29, 5.671], [2.913, 1.567, 0.874], [10.792, 5.277, 10.413], [7.918, 11.679, 13.364], [8.852, 9.381, 1.515], [12.485, 9.329, 7.399], [5.021, 0.664, 10.062], [3.775, 3.767, 4.244], [13.505, 10.106, 1.895], [13.592, 7.235, 13.585], [12.818, 9.732, 11.67], [5.25, 5.372, 6.081], [13.718, 4.244, 2.17], [14.314, 6.849, 9.752], [2.132, 6.785, 6.187], [13.457, 4.992, 11.791], [9.548, 14.191, 9.774], [5.821, 4.771, 11.458], [14.263, 11.152, 4.484], [7.692, 4.088, 5.261], [13.767, 2.339, 4.666], [12.114, 12.097, 0.301], [6.143, 1.052, 13.737], [11.227, 4.449, 0.356], [0.863, 3.569, 7.017], [5.367, 0.156, 4.809], [12.704, 12.799, 7.524], [12.144, 0.145, 2.957], [2.799, 11.969, 0.23], [3.536, 1.75, 6.343], [5.121, 3.128, 8.405], [3.276, 5.676, 0.914], [6.981, 13.382, 8.766], [6.644, 7.582, 4.325], [0.727, 6.777, 1.703], [8.483, 4.789, 13.111], [7.876, 2.644, 7.729], [3.881, 11.754, 3.566], [7.093, 7.172, 10.47], [6.224, 2.481, 3.335], [8.586, 11.084, 6.253], [11.283, 8.582, 2.943], [11.746, 5.577, 3.778], [4.15, 9.84, 10.794], [3.235, 9.399, 6.723]]}}, "structure_relaxed_by_dft": {"cubic_cell_side_angstrom": 14.435, "positions_angstrom": {"Ge": [[9.533, 0.477, 0.288], [6.514, 11.337, 10.575], [9.128, 7.626, 7.787], [1.358, 1.432, 12.448], [2.174, 12.344, 8.143], [10.612, 9.295, 5.313], [7.301, 0.294, 6.445], [0.13, 12.656, 11.435]], "S": [[8.533, 10.544, 11.251], [4.717, 13.061, 1.486], [8.142, 5.895, 8.704], [8.232, 2.294, 0.1], [11.69, 6.78, 0.215], [9.327, 7.107, 12.083], [1.078, 13.228, 1.193], [9.288, 14.165, 5.532], [4.877, 3.103, 14.353], [12.221, 2.252, 9.672], [8.406, 13.681, 1.765], [7.676, 10.183, 2.817], [4.232, 8.234, 3.929], [7.705, 9.374, 7.779], [11.597, 1.172, 0.704], [1.951, 13.215, 10.278], [12.333, 12.536, 5.169], [6.832, 1.661, 11.405], [9.783, 3.656, 12.013], [4.296, 12.309, 7.663], [1.394, 10.24, 8.348], [1.187, 2.899, 14.13], [11.095, 10.127, 13.598], [7.324, 6.602, 2.621], [12.621, 12.086, 10.569], [10.307, 4.377, 2.158], [0.392, 10.806, 12.728], [9.648, 7.226, 5.673], [1.595, 2.573, 10.573], [11.081, 8.06, 8.851], [1.163, 13.57, 6.637], [2.686, 10.213, 1.862], [3.22, 0.314, 13.123], [9.808, 13.517, 12.992], [6.114, 12.532, 12.479], [14.007, 0.108, 12.531]], "Sb": [[4.706, 8.732, 1.527], [5.188, 8.792, 12.731], [13.054, 5.311, 8.076], [0.015, 1.394, 9.003], [13.725, 7.021, 5.892], [9.901, 1.667, 3.94], [2.61, 5.991, 8.997], [10.281, 12.244, 2.575], [3.598, 6.434, 12.507], [4.652, 8.029, 8.555], [10.948, 0.993, 7.866], [10.329, 11.662, 8.462], [1.482, 13.459, 3.671], [11.292, 3.288, 5.912], [3.04, 1.666, 0.801], [10.849, 5.497, 10.763], [8.224, 11.612, 13.468], [8.605, 8.464, 1.519], [12.528, 9.317, 7.229], [5.042, 0.625, 10.045], [3.749, 3.92, 4.141], [13.543, 10.166, 1.986], [13.836, 7.409, 13.68], [12.769, 9.79, 11.764], [5.421, 5.467, 5.929], [14.191, 4.431, 2.448], [0.105, 7.088, 9.81], [2.117, 6.733, 6.221], [13.751, 5.216, 11.859], [9.429, 14.009, 9.875], [5.915, 4.942, 11.52], [14.356, 11.207, 4.58], [7.697, 3.945, 5.052], [13.757, 2.264, 5.138], [12.072, 12.084, 0.315], [6.22, 1.107, 13.71], [12.04, 4.28, 0.43], [0.774, 3.562, 7.234], [5.203, 0.182, 4.828], [12.736, 13.064, 7.605], [12.129, 0.07, 2.959], [2.937, 12.016, 0.114], [3.375, 1.897, 6.259], [5.034, 3.026, 8.372], [3.507, 6.141, 0.961], [6.936, 13.342, 8.74], [6.565, 7.834, 4.627], [0.868, 7.008, 1.737], [8.309, 5.118, 13.338], [7.758, 2.641, 7.603], [4.031, 12.017, 3.624], [7.052, 7.45, 10.618], [6.072, 2.377, 3.208], [8.677, 11.04, 6.17], [11.352, 8.418, 2.854], [11.87, 5.561, 3.829], [4.115, 10.132, 10.453], [2.984, 9.473, 6.585]]}}, "run_times": ["melt and quench on a learned NEP in LAMMPS, and an anneal on PET-MAD-S 1.6, 6 runs (98 to 102 atoms): 950 to 1,384 s each on 4 vCPUs (AMD EPYC).", "r²SCAN+rVV10 relaxation in VASP, 6 runs (98 to 102 atoms): 401 to 1,994 s each on 16 vCPUs (AMD EPYC, Intel Xeon).", "r²SCAN response to a field in VASP, with no result, 3 runs: 49 to 10,507 s each on 16 vCPUs (AMD EPYC, Intel Xeon).", "r²SCAN+rVV10 elastic constants in VASP, 6 runs (98 to 102 atoms): 684 to 1,472 s each on 16 vCPUs (AMD EPYC, Intel Xeon).", "HSE06 levels in VASP, 4 runs (98 to 102 atoms): 137 to 268 s each on 16 vCPUs (AMD EPYC, Intel Xeon).", "r²SCAN optical spectrum in VASP, 4 runs (98 to 102 atoms): 442 to 562 s each on 16 vCPUs (AMD EPYC).", "r²SCAN response to a field in VASP (102 atoms): 11,992 s on 16 vCPUs (AMD EPYC)."]}